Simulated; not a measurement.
{"formula": "Mn2Ru4GaGe", "space_group": "R-3m", "property": "optical response and colour of a metal", "method": {"name": "r²SCAN", "program": "dft", "known_error": "In our tests on 21 metals, its reflectance near 633 nm missed the measured one by 4 percentage points in the median, but by 19 to 28 in copper, TiN and AuAl₂, and in an earlier test by 38 in VN."}, "notes": ["The spectrum is that of independent particles, without local fields or spin–orbit coupling. The free electrons' damping isn't calculated, but taken as 0.1 eV. The transitions between bands are smeared by 0.1 eV, and their lifetimes, which would smooth peaks and dips, are left out.", "A reflectance is a flat surface's at normal incidence, and the colour is that of its mirror reflection in daylight. They and ε are means over polarisations. The film is free-standing and has that mean ε, and the sunlight is AM1.5G. The sphere is far smaller than the wavelength, and a value for a range is a mean over photon energy.", "These are the figures of the magnetic order that is given, and can change much with that order. The plasma energy and colour can be far off if the moments are false.", "The lowest plasmon is taken as the first energy at which ε₁ rises through zero with an ε₂ under 2, or under 5 if that zero is sharp. The strongest peak of energy loss can lie far higher. Over 8 eV ε₁ often grazes zero, so the plasmon can be many eV wide, and another zero could have counted. Its energy hasn't been tested against measurement.", "The remaining notes are on the crystal's structure and ground state.", "r²SCAN can give a metal moments that are too large, or that the real one lacks, and can choose the wrong order."], "values": {"unscreened_plasma_energy_of_free_electrons_eV": 3.1, "least_unscreened_plasma_energy_over_polarisations_eV": 2.28, "polarisation_of_plasmon_and_onset": "across c", "lowest_plasmon_eV": 19.95, "interband_onset_eV": null, "reflectance_percent": {"450 nm": 55, "550 nm": 55, "633 nm": 54, "650 nm": 54}, "permittivity_at_633_nm": {"ε1": 9.3, "ε2": 27}, "interband_ε2": {"0.5 eV": 26, "0.75 eV": 28, "1 eV": 36, "1.25 eV": 33, "1.5 eV": 29, "2 eV": 26, "3 eV": 21, "5 eV": 7.7}, "colour_CIELAB": {"L*": 79, "a*": -1, "b*": -1, "C*": 1}, "sunlight_absorbed_by_an_opaque_piece_percent": 44, "daylight_through_a_10_nm_film_percent": 16, "width_of_hyperbolic_range_eV": 0.0, "absorption_of_a_small_sphere_in_water_um2_per_um3": {"400 to 700 nm": 9.2, "700 to 1350 nm": 3.5}, "mean_interband_ε2_from_800_to_2500_nm": 31}, "structure": {"cell": {"a": 4.22, "c": 20.633}, "sites": [["Mn", "6c", 0, 0, 0.2514], ["Ru", "6c", 0, 0, 0.1263], ["Ru", "6c", 0, 0, 0.3761], ["Ga", "3a", 0, 0, 0], ["Ge", "3b", 0, 0, 0.5]], "relaxed_in": "r²SCAN", "starting_structure": "a calculated one, made by putting other elements into a structure from the Materials Project or the Crystallography Open Database and relaxing it with the learned potential PET-OMat"}, "ground_state": {"method": "r²SCAN", "program": "dft", "energy_above_hull_meV_per_atom": 0, "magnetic_order": "antiferromagnetic"}, "notes_on_the_results": {"notes": ["The free electrons' plasma energy is 3.10 eV (3.4 across c and 2.3 along c). The plasmon is given for light polarised across c, where the crystal conducts best. That polarisation's ε₁ first rises through zero at 0.63 eV, but with an ε₂ of 34 that is too damped to count as a plasmon. The lowest zero that is sharp, or has little loss, is the plasmon at 19.95 eV.", "Up to 8 eV, the mean ε₂ of the transitions between bands has a local peak of 37 at 1.1 eV. For light polarised across c, the ε₂ of the transitions between bands is already over 1 at 0.3 eV, the lowest energy that is looked at, so no onset is given. A clear window, in which it stays under 1 just above the plasmon, is looked for only where the plasmon lies under 5 eV.", "At 633 nm, depending on the polarisation, it reflects 52% across c and 58% along c, a contrast of 6 points.", "The absorption of a small sphere of it in water has no strong, clear peak between 0.5 and 5 eV, but rises to 69 μm² per μm³ by 5 eV. The sphere's plasmon needs ε₁ near −3.5 and a small ε₂.", "From 0.33 eV to 0.62 eV, ε₁ is negative for one polarisation and positive for another, and that is the widest of several such stretches. But to count as hyperbolic it has to be larger in size than ε₂ in both, and no such range is 0.05 eV wide. Within that stretch it comes nearest at 0.44 eV, where ε is −45 + 53i across c and 20 + 23i along c."]}, "run_times": {"this_property": ["r²SCAN single point with independent-particle optics (8 atoms, 864 k-points, 64 empty bands, k·p interpolation between the k-points, spin-polarised): 28 min on 16 vCPUs (AMD EPYC)."]}}